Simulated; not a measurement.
{"formula": "Na2UO3", "space_group": "C2/m", "property": "band gap", "method": {"name": "HSE06, without phonons or spin–orbit coupling", "program": "dft", "known_error": "We have no test on such magnets, and in our tests on four magnetic dioxides of actinides HSE06 missed the measured gap by 0.3 eV on average."}, "notes": ["The least direct gap is taken within one spin.", "Spin–orbit coupling, which is left out, splits a partly filled f shell, and may change this gap markedly.", "Coordinates of k are in the reciprocal axes of the conventional cell.", "The remaining notes are on the crystal's structure and ground state.", "The ground state's moments on uranium are the spins alone, without the orbital moments that spin–orbit coupling brings. The real moments on uranium, and their order, may be quite different, or they may vanish.", "r²SCAN+U can choose the wrong magnetic order, or give one to a crystal that really has none."], "caution": "Some of these results are doubtful; see the notes after them.", "values": {"band_gap_eV": 2.55, "gap_type": "indirect", "valence_top_at": "zone-boundary point k = (0, 1, 0.5)", "conduction_bottom_at": "Γ", "least_direct_gap_eV": 2.64, "least_direct_gap_at": "Γ", "band_gap_with_spin_orbit_eV": null, "sizes_of_the_largest_moments_within_atomic_spheres_μB": {"U": 1.67}}, "structure": {"cell": {"a": 6.077, "b": 10.345, "c": 5.861, "beta": 110.4}, "sites": [["Na", "2a", 0, 0, 0], ["Na", "2d", 0, 0.5, 0.5], ["Na", "4g", 0, 0.3438, 0], ["U", "4h", 0, 0.1672, 0.5], ["O", "4i", 0.2174, 0, 0.725], ["O", "8j", 0.2438, 0.1812, 0.2831]], "relaxed_in": "r²SCAN+U (U = 1 eV on uranium)", "starting_structure": "a calculated one from the Alexandria database"}, "ground_state": {"method": "r²SCAN+U", "program": "dft", "energy_above_hull_meV_per_atom": 14, "band_gap_eV": 1.37, "band_gap_with_spin_orbit_eV": 1.31, "magnetic_order": "ferromagnetic", "kind_of_order_is_decided_in_this_method": false}, "notes_on_the_results": {"notes": ["Both edges belong to the majority spin.", "HSE06's state is the lower of two that were found with the d or f orbitals filled differently, by 65 meV per atom.", "HSE06 with spin–orbit coupling isn't set up here for magnets. The change that the coupling makes in r²SCAN+U would leave a gap of 2.49 eV, but what it does to this partly filled shell there needn't hold in HSE06.", "The remaining notes are on the crystal's structure and ground state.", "The magnetic order is undecided, since the lowest states are too close to rank with confidence."]}, "run_times": {"this_property": ["HSE06 single point with band energies, 2 runs (12 atoms, 36 k-points, bands at 4 k-points, spin-polarised): 1.7 to 1.9 min each on 16 vCPUs.", "PBEsol+U single point, 3 runs (12 atoms, 20 k-points, spin-polarised): 17 to 88 s each on 4 vCPUs (Intel Xeon), summing to 2.3 min.", "PBEsol+U search for the lowest filling of the orbitals (12 atoms, 20 k-points, spin-polarised, light settings): 2.7 min on 4 vCPUs (Intel Xeon).", "Together these used 77 vCPU-minutes."]}}